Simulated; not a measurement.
{"material": "amorphous SiO₂/largely crystalline HfO₂ with an oxide layer of 75% Ba and 25% Yb", "family": "dipole layers between amorphous silica and largely crystalline hafnia", "design": {"dopant": "Yb", "codopant": "Ba", "share": 75}, "added_cations_1e14_per_cm2": {"Ba": 5.44, "Yb": 1.81}, "method": "Learned potentials made this structure. NEP89 quenched the two films, and PET-MAD relaxed them, and then, with every mass set to 25 u, melted the middle of the stack at 5000 K, held it at 3200 K for 4.5 ps, cooled it to 1400 K in 9 ps and then to 100 K, and relaxed it. r²SCAN in VASP at 420 eV (PAW, Γ point, dipole correction) then relaxed it for up to 12 steps, towards 0.12 eV/Å. Atoms tagged 0 stayed where the potentials put them, and those tagged 2 moved as one body. A threshold shift is the vacuum step of a blank, which is the same stack with a layer of HfO₂, less this stack's. The learned potential is poor for open 4f shells, so it melted Lu in place of Yb, and only the DFT relaxation tells the two apart. There Yb is trivalent, with its 4f electrons held in the core, so their levels are left out of the gap. Our DFT code has no PAW file of Eu, Gd or Yb with 4f in the core, so VASP calculated these cells. The undoped ones are our DFT code's.", "check_against_measurements": "This method missed its check: for six elements, differences between mean shifts were 0.32 V off, where 0.25 was allowed and predicting no change gives 0.44. That supports a large change's direction, and not its size. The other quantities are unchecked. No measured shift was compared for Ba. No measured shift was compared for Yb.", "limits": "There is no silicon channel, gate metal or fixed charge, and the layer was put at the interface by hand. The potentials have no explicit long-range electrostatics. PET-MAD's energies favour large dipoles more than r²SCAN's do, so it probably exaggerates differences between layers. The slab's free faces can set its gap. The melt's height is fixed by an assumed volume for each oxide, which the added thickness mostly repeats.", "note": "This is one small glass. Its step scatters from glass to glass by 0.6 to 1.2 V, depending on the layer, so only the mean of many is a prediction. A state's shares are of its weight inside VASP's PAW spheres, and another division would give other shares.", "zero_of_the_shifts": "The blank only adds HfO₂ to HfO₂, which should shift nothing, yet its vacuum step lies 0.26 ± 0.05 V from that of the stack with no layer, for an unknown cause. So the zero of these shifts is unsure by about that much, and those from the blank were mostly more negative than the measured ones.", "threshold_shift_of_all_cells_V": {"mean": -1.179, "standard_error": 0.086, "cells": 127, "mean_from_the_stack_with_no_layer": -0.911}, "r2SCAN": {"vacuum_step_hafnia_less_silica_eV": -0.235, "slab_gap_eV": 4.175, "highest_filled_state_shares": {"O": 0.9, "Si": 0.0, "Hf": 0.06, "Ba": 0.02, "Yb": 0.01}, "lowest_empty_state_shares": {"O": 0.59, "Si": 0.32, "Hf": 0.04, "Ba": 0.05, "Yb": 0.0}, "threshold_shift_V": -1.154, "largest_force_left_eV_per_angstrom": 0.209, "dopants": {"Ba": {"effective_coordination_number": 5.98, "oxygen_bond_angstrom": 2.736, "share_of_its_oxygens_on_Si": 0.62, "share_of_its_oxygens_on_Hf": 0.62}, "Yb": {"effective_coordination_number": 6.09, "oxygen_bond_angstrom": 2.236, "share_of_its_oxygens_on_Si": 0.27, "share_of_its_oxygens_on_Hf": 0.91}}, "Si_O_Si_bridges": 41, "oxygens_on_one_Si": 14, "O_O_bonds": 0}, "structure_from_the_learned_potentials": {"cell_angstrom": [10.5, 10.5, 30.0], "elements": "O O O Si O O Si Si O O O O O O Si O O Si Si O O O Si O O Si Si Si Si O O O Si Si O O O O O O O O O Si O Si O O O O O O Si Si Si O Si O Si O Si O O Si O Si Si O O O O O O O Hf O O O Hf O O O Hf O O O O Hf Hf Hf O Hf Hf Hf O Hf Hf O Hf O Hf Hf O O O Hf Hf O O O O O Hf O O O Hf O O O Hf Hf O Hf O Hf Hf O O O O O O O O O Hf O O O O O O O Ba O O Ba Yb O O O O O O Ba Yb Ba O Ba Ba", "tags": "00101011101100111000011000001111010101111000110011001100011111110000110021212221121112122211212111211121221221111212221222212111111222112222121211111111111111111", "positions_angstrom": [[1.993, 1.491, 9.042], [4.124, 2.274, 7.645], [0.903, 6.486, 15.748], [9.264, 4.665, 6.12], [8.976, 9.502, 10.9], [5.684, 2.677, 5.613], [6.219, 9.969, 8.881], [3.876, 3.123, 11.415], [0.676, 0.377, 11.277], [8.797, 4.752, 7.675], [7.326, 8.161, 12.254], [0.974, 5.952, 10.118], [2.145, 7.383, 8.105], [10.11, 0.345, 8.797], [6.178, 5.163, 10.796], [1.669, 4.026, 15.036], [3.418, 3.494, 9.91], [0.971, 0.713, 8.034], [4.201, 2.12, 6.039], [4.209, 0.537, 5.677], [8.827, 8.846, 6.13], [4.181, 1.466, 11.488], [10.364, 10.011, 10.225], [0.707, 1.694, 6.751], [6.186, 9.282, 6.11], [2.077, 8.446, 6.872], [9.853, 7.606, 6.44], [4.667, 9.713, 6.498], [5.551, 0.59, 11.461], [5.174, 9.462, 11.711], [5.244, 4.029, 11.453], [6.622, 4.782, 9.264], [0.854, 7.152, 9.069], [8.659, 3.976, 11.548], [7.365, 2.613, 7.744], [2.846, 3.53, 12.513], [4.688, 10.034, 8.086], [7.234, 1.698, 14.991], [1.206, 6.609, 12.765], [0.784, 8.601, 9.968], [9.488, 4.651, 15.566], [10.065, 7.369, 8.066], [2.804, 2.816, 5.466], [7.881, 3.848, 8.662], [6.182, 0.656, 9.981], [7.027, 2.364, 13.55], [1.689, 9.894, 7.477], [1.978, 3.761, 7.743], [7.546, 5.132, 11.664], [5.489, 6.642, 11.128], [3.549, 8.567, 6.197], [7.71, 10.076, 8.133], [0.681, 0.251, 15.615], [0.264, 6.038, 11.616], [2.926, 2.761, 8.612], [8.186, 3.61, 5.447], [1.425, 3.113, 6.358], [6.34, 8.531, 9.638], [8.942, 8.344, 12.06], [9.792, 8.604, 13.391], [6.119, 8.165, 11.191], [8.366, 2.872, 12.702], [6.519, 1.133, 12.584], [0.572, 4.891, 15.845], [9.304, 6.249, 5.704], [7.235, 2.443, 6.122], [7.643, 9.903, 6.523], [7.726, 0.898, 5.831], [8.645, 3.364, 10.029], [10.152, 4.53, 11.881], [0.268, 4.088, 5.787], [0.856, 7.983, 5.888], [8.319, 4.76, 24.5], [9.466, 8.175, 20.875], [1.775, 3.007, 24.124], [0.69, 4.364, 17.386], [8.316, 1.26, 24.496], [0.303, 10.008, 22.739], [9.69, 8.257, 23.025], [1.246, 2.444, 19.731], [3.871, 2.965, 18.743], [0.301, 3.009, 22.737], [5.481, 8.093, 18.88], [6.42, 6.258, 19.529], [8.931, 4.709, 20.825], [3.026, 10.015, 22.541], [4.408, 8.242, 20.899], [1.775, 10.008, 24.126], [1.776, 6.506, 24.12], [7.026, 6.507, 24.128], [1.799, 5.036, 20.158], [2.789, 3.324, 20.464], [4.441, 8.26, 23.023], [3.022, 9.813, 20.417], [3.07, 8.26, 24.492], [8.479, 9.962, 20.387], [8.197, 6.572, 20.305], [5.842, 8.476, 17.03], [7.022, 3.007, 24.125], [7.222, 8.582, 19.747], [8.194, 2.826, 20.408], [8.907, 4.422, 17.492], [0.626, 1.259, 24.552], [6.008, 1.354, 17.404], [3.07, 4.757, 24.491], [9.689, 1.258, 23.025], [0.996, 7.997, 14.483], [5.878, 8.261, 24.553], [5.551, 3.007, 22.735], [6.399, 3.259, 19.68], [9.12, 2.713, 18.572], [4.465, 9.997, 18.955], [5.393, 1.459, 19.284], [3.028, 6.509, 22.536], [3.965, 6.662, 18.649], [5.554, 6.509, 22.738], [4.437, 1.257, 23.025], [0.628, 4.76, 24.55], [9.343, 10.192, 18.586], [8.277, 10.008, 22.541], [7.024, 10.008, 24.125], [9.687, 4.758, 23.025], [8.32, 8.258, 24.498], [0.256, 1.191, 18.69], [0.628, 8.255, 24.551], [3.061, 6.497, 20.454], [5.728, 2.842, 15.984], [7.03, 0.914, 20.311], [6.964, 4.173, 17.121], [2.911, 8.07, 14.271], [9.559, 1.25, 20.858], [8.276, 6.508, 22.542], [0.304, 6.507, 22.731], [5.877, 4.758, 24.549], [3.964, 1.294, 20.867], [1.582, 10.306, 19.166], [4.44, 4.758, 23.021], [5.875, 1.257, 24.551], [3.022, 3.003, 22.538], [3.068, 1.259, 24.5], [4.288, 4.787, 20.9], [8.273, 3.011, 22.541], [1.9, 8.105, 20.417], [5.556, 10.009, 22.732], [7.88, 10.154, 16.352], [1.671, 10.497, 14.338], [3.983, 1.903, 15.693], [0.625, 2.248, 13.192], [5.272, 4.778, 18.535], [9.467, 6.972, 11.369], [1.33, 1.19, 16.855], [9.831, 0.957, 15.219], [0.521, 9.188, 16.148], [4.384, 4.39, 16.494], [5.965, 3.511, 13.972], [0.503, 7.804, 18.358], [2.65, 3.084, 16.823], [3.739, 5.4, 14.08], [8.998, 6.146, 18.491], [3.862, 9.911, 16.182], [2.548, 9.418, 11.965]]}, "structure_after_r2SCAN": {"cell_angstrom": [10.5, 10.5, 30.0], "elements": "O O O Si O O Si Si O O O O O O Si O O Si Si O O O Si O O Si Si Si Si O O O Si Si O O O O O O O O O Si O Si O O O O O O Si Si Si O Si O Si O Si O O Si O Si Si O O O O O O O Hf O O O Hf O O O Hf O O O O Hf Hf Hf O Hf Hf Hf O Hf Hf O Hf O Hf Hf O O O Hf Hf O O O O O Hf O O O Hf O O O Hf Hf O Hf O Hf Hf O O O O O O O O O Hf O O O O O O O Ba O O Ba Yb O O O O O O Ba Yb Ba O Ba Ba", "tags": "00101011101100111000011000001111010101111000110011001100011111110000110021212221121112122211212111211121221221111212221222212111111222112222121211111111111111111", "positions_angstrom": [[1.993, 1.491, 9.042], [4.124, 2.274, 7.645], [0.902, 5.914, 15.728], [9.264, 4.665, 6.12], [9.036, 9.432, 10.945], [5.684, 2.677, 5.613], [6.221, 9.933, 8.876], [3.848, 3.055, 11.436], [0.738, 0.324, 11.291], [8.797, 4.752, 7.675], [7.328, 8.094, 12.222], [0.942, 5.881, 10.04], [2.145, 7.383, 8.105], [10.11, 0.345, 8.797], [6.176, 5.072, 10.846], [1.911, 3.493, 15.201], [3.427, 3.466, 9.925], [0.971, 0.713, 8.034], [4.201, 2.12, 6.039], [4.209, 0.537, 5.677], [8.827, 8.846, 6.13], [4.159, 1.402, 11.487], [10.396, 9.984, 10.241], [0.707, 1.694, 6.751], [6.186, 9.282, 6.11], [2.077, 8.446, 6.872], [9.853, 7.606, 6.44], [4.667, 9.713, 6.498], [5.496, 0.491, 11.436], [5.122, 9.358, 11.653], [5.227, 3.954, 11.519], [6.625, 4.743, 9.296], [0.854, 7.152, 9.069], [8.635, 3.806, 11.572], [7.365, 2.613, 7.744], [2.824, 3.425, 12.554], [4.688, 10.034, 8.086], [7.346, 1.19, 14.938], [1.171, 6.412, 12.687], [0.798, 8.566, 9.977], [9.698, 3.874, 15.647], [10.065, 7.369, 8.066], [2.804, 2.816, 5.466], [7.881, 3.848, 8.662], [6.156, 0.605, 9.974], [7.093, 2.041, 13.596], [1.689, 9.894, 7.477], [1.978, 3.761, 7.743], [7.532, 4.974, 11.734], [5.517, 6.566, 11.11], [3.549, 8.567, 6.197], [7.71, 10.076, 8.133], [0.778, -0.186, 15.663], [0.22, 5.88, 11.529], [2.926, 2.761, 8.612], [8.186, 3.61, 5.447], [1.425, 3.113, 6.358], [6.346, 8.479, 9.603], [8.962, 8.216, 12.052], [9.806, 8.337, 13.416], [6.119, 8.092, 11.157], [8.368, 2.674, 12.712], [6.522, 0.936, 12.539], [0.74, 4.303, 15.962], [9.304, 6.249, 5.704], [7.235, 2.443, 6.122], [7.643, 9.903, 6.523], [7.726, 0.898, 5.831], [8.624, 3.293, 10.012], [10.135, 4.378, 11.847], [0.268, 4.088, 5.787], [0.856, 7.983, 5.888], [8.558, 3.853, 24.551], [9.689, 7.292, 20.932], [2.014, 2.1, 24.175], [0.892, 3.845, 17.513], [8.556, 0.354, 24.547], [0.542, 9.101, 22.79], [9.928, 7.35, 23.076], [1.495, 1.56, 19.849], [4.098, 2.094, 18.833], [0.54, 2.102, 22.788], [5.706, 7.249, 18.925], [6.642, 5.426, 19.621], [9.142, 3.82, 20.877], [3.265, 9.108, 22.592], [4.622, 7.372, 20.956], [2.014, 9.101, 24.177], [2.014, 5.6, 24.171], [7.265, 5.601, 24.179], [2.054, 4.135, 20.241], [3.037, 2.438, 20.556], [4.68, 7.353, 23.074], [3.255, 8.935, 20.475], [3.308, 7.353, 24.543], [8.681, 9.067, 20.45], [8.42, 5.702, 20.383], [6.025, 7.738, 17.092], [7.261, 2.1, 24.176], [7.437, 7.708, 19.814], [8.431, 1.942, 20.474], [9.125, 3.599, 17.582], [0.866, 0.352, 24.603], [6.173, 0.592, 17.442], [3.309, 3.85, 24.542], [9.928, 0.351, 23.076], [0.979, 7.454, 14.51], [6.117, 7.355, 24.604], [5.79, 2.1, 22.786], [6.632, 2.374, 19.793], [9.382, 1.89, 18.646], [4.707, 9.146, 19.044], [5.624, 0.606, 19.353], [3.267, 5.603, 22.588], [4.202, 5.817, 18.728], [5.793, 5.603, 22.789], [4.676, 0.35, 23.076], [0.867, 3.854, 24.601], [9.553, 9.328, 18.66], [8.516, 9.102, 22.592], [7.264, 9.101, 24.176], [9.926, 3.852, 23.076], [8.559, 7.351, 24.549], [0.457, 0.325, 18.843], [0.868, 7.348, 24.602], [3.266, 5.63, 20.51], [5.869, 2.162, 16.095], [7.271, 0.031, 20.329], [7.178, 3.368, 17.264], [2.872, 7.642, 14.414], [9.803, 0.348, 20.904], [8.515, 5.601, 22.593], [0.543, 5.601, 22.782], [6.116, 3.851, 24.6], [4.226, 0.406, 20.938], [1.871, 9.456, 19.145], [4.679, 3.851, 23.072], [6.114, 0.351, 24.602], [3.262, 2.097, 22.589], [3.307, 0.353, 24.552], [4.532, 3.911, 20.951], [8.512, 2.105, 22.592], [2.128, 7.24, 20.422], [5.795, 9.102, 22.783], [8.048, 9.512, 16.333], [1.773, 10.264, 14.384], [4.116, 1.247, 15.822], [0.61, 2.037, 13.34], [5.502, 3.93, 18.725], [9.438, 6.85, 11.292], [1.444, 0.592, 16.998], [9.918, 0.558, 15.365], [0.58, 8.711, 16.099], [4.573, 3.676, 16.688], [6.014, 3.11, 14.145], [0.64, 7.081, 18.388], [2.806, 2.44, 16.98], [3.971, 4.933, 14.375], [9.183, 5.317, 18.565], [3.929, 9.286, 16.393], [2.504, 9.245, 12.17]]}, "run_times": ["melt and quench of 2 cells with the learned potential PET-MAD, 64 runs (161 atoms): 2,278 to 5,481 s each on 4 vCPUs (AMD EPYC, Intel Xeon).", "r²SCAN relaxation in VASP, 127 runs (161 atoms): 1,347 to 9,140 s each on 16 vCPUs (AMD EPYC, Intel Xeon).", "HSE06 single point in VASP, 4 runs (161 atoms): 1,898 to 2,344 s each on 16 vCPUs (AMD EPYC)."]}